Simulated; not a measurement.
{"formula": "MoGa", "space_group": "P4/nmm", "property": "Bader charges", "method": {"name": "r²SCAN, with Bader's analysis of the density", "program": "our DFT code", "known_error": "In our tests on over 100 crystals, our DFT code's and VASP's mean charges of an element differed by 0.01 e in the median, and by about 0.3 e at most, in perchlorates, where our DFT code's match a calculation with all the electrons."}, "notes": ["A Bader charge is not an oxidation state: in a salt it's usually smaller, and in an alloy it also counts how the atoms share the space.", "Our own script averages the atoms' charges, and gives any maximum of the density on a bond between two like atoms of a non-metal or metalloid to those atoms.", "Electrons between the atoms, as in an electride, count as an atom's unless the density has a maximum there."], "values": {"mean_charges_e": {"Mo": 0.09, "Ga": -0.09}, "mean_basin_volumes_Å3": {"Mo": 16.0, "Ga": 14.5}}, "structure": {"origin_choice": 2, "cell": {"a": 3.278, "c": 5.673}, "sites": [["Mo", "2c", 0.25, 0.25, 0.117], ["Ga", "2c", 0.25, 0.25, 0.6209]], "relaxed_in": "r²SCAN", "starting_structure": "a calculated one from the Alexandria database"}, "ground_state": {"method": "r²SCAN", "program": "our DFT code", "energy_above_hull_meV_per_atom": 104, "magnetic_order": "none"}, "run_times": {"this_property": ["Our DFT code, r²SCAN single point with Bader charges (4 atoms, 3,200 k-points): 13 s on 4 vCPUs (AMD EPYC)."]}}